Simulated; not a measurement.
{"formula": "PdPt9Sb2", "space_group": "P4/mmm", "property": "Bader charges", "method": {"name": "r²SCAN, with Bader's analysis of the density", "program": "our DFT code", "known_error": "In our tests on over 100 crystals, our DFT code's and VASP's mean charges of an element differed by 0.01 e in the median, and by about 0.3 e at most, in perchlorates, where our DFT code's match a calculation with all the electrons."}, "notes": ["Sites are numbered by element in the order of the structure's list, and are given only where an element's atoms differ by 0.05 e or more.", "A Bader charge is not an oxidation state: in a salt it's usually smaller, and in an alloy it also counts how the atoms share the space.", "Our own script averages the atoms' charges, and gives any maximum of the density on a bond between two like atoms of a non-metal or metalloid to those atoms.", "Electrons between the atoms, as in an electride, count as an atom's unless the density has a maximum there.", "The values leave out spin–orbit coupling."], "values": {"mean_charges_e": {"Pd": 0.12, "Pt": -0.25, "Sb": 1.08}, "charges_of_unlike_sites_e": {"Pt1": -0.06, "Pt2": -0.25, "Pt3": -0.35, "Pt4": -0.25}, "mean_basin_volumes_Å3": {"Pd": 14.0, "Pt": 16.7, "Sb": 14.8}}, "structure": {"cell": {"a": 3.981, "c": 12.223}, "sites": [["Pd", "1a", 0, 0, 0], ["Pt", "1c", 0.5, 0.5, 0], ["Pt", "2e", 0, 0.5, 0.5], ["Pt", "2h", 0.5, 0.5, 0.3384], ["Pt", "4i", 0, 0.5, 0.1621], ["Sb", "2g", 0, 0, 0.3166]], "relaxed_in": "r²SCAN", "starting_structure": "a calculated one from the Alexandria database"}, "ground_state": {"method": "r²SCAN", "program": "our DFT code", "energy_above_hull_meV_per_atom": 59, "magnetic_order": "none"}, "run_times": {"this_property": ["Our DFT code, r²SCAN single point with Bader charges (12 atoms, 486 k-points): 70 s on 4 vCPUs (Intel Xeon)."]}}